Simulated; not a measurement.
{"formula": "Na3SmBr6", "space_group": "R-3", "property": "point defect", "of": {"defect": "Ce on Na's site", "site": ["Na", "6c", 0, 0, 0.3116]}, "method": {"name": "r²SCAN+rVV10 supercell at one k-point, searched from several starting structures in PBEsol, corrected for its size, and set against HSE06's band edges", "program": "VASP 6.6.1, with our DFT code for the band edges and the permittivity, and pydefect 0.10.1 for the correction", "known_error": "Levels of a 4f shell weren't checked against measurement, but in r²SCAN Eu's lay 1.1 and 2.9 eV nearer the valence band, in two crystals, than an empirical model of spectra puts them; formation energies were 0.5 eV off for Schottky and Frenkel pairs, nearly all in halides, and a like calculation of neutral oxygen vacancies was 0.8 eV off."}, "notes": ["Charges from +3 to −3 were calculated, in a supercell of 50 atoms whose images lie 10.8 Å apart. There, at one mean-value k-point, away from Γ, VASP relaxed 33 defect structures with PBEsol, and then, with r²SCAN+rVV10, the best at each charge that the defect held. A relaxation stops, often at its first step in the second functional, once it is predicted to gain under 4 meV more in the first or 8 meV in the second, and that gain is counted. One that runs out of steps may have up to 50 meV left. The size correction (after Kumagai and Oba) uses a static permittivity of 5.7 to 7.9 by axis. Of two sites it is on the one that is lowest at a charge of +3, by 0.11 eV in PBEsol. Its other charges were started only there, and on another site its levels may differ.", "Each charge's spin was chosen at a k-point that splits degenerate levels, and in PBEsol unless another came close there, so a higher one may be the true one. Only the nearest neighbours are listed, so longer bonds may be left out.", "The remaining notes are on the crystal's structure and ground state.", "Sm is calculated as trivalent, with its 4f electrons held in the core, so their moment and levels are left out. Its PAW file is pslibrary's, regenerated with an added f projector that was set by agreement with VASP.", "Sm's empty 4f level may really lie below the conduction band, and narrow the gap.", "The gap in r²SCAN+rVV10 is usually too narrow, unless a real 4f level lies inside it."], "caution": "Some of these results are doubtful; see the notes after them.", "values": {"stable_charges": null, "transition_levels": null, "formation_energy_with_fermi_level_at_valence_band_top_eV": null, "formation_energy_with_fermi_level_in_mid_gap_eV": null}, "structure": {"cell": {"a": 7.297, "c": 20.157}, "sites": [["Na", "3a", 0, 0, 0], ["Na", "6c", 0, 0, 0.3116], ["Sm", "3b", 0, 0, 0.5], ["Br", "18f", 0.0137, 0.3646, 0.252]], "relaxed_in": "r²SCAN+rVV10", "starting_structure": "a calculated one from the Open Quantum Materials Database"}, "ground_state": {"method": "r²SCAN+rVV10", "program": "our DFT code", "energy_above_hull_meV_per_atom": 38, "magnetic_order_without_4f_moments": "none"}, "notes_on_the_results": {"notes": ["The band edges are HSE06's, by our DFT code, 5.6 eV apart. Aligned by the mean electrostatic potential, HSE06's valence-band top lies 0.45 eV below r²SCAN+rVV10's, and its conduction-band bottom 0.29 eV above r²SCAN+rVV10's, whose gap is 4.85 eV with the supercell's settings. The 4f electrons of Sm are held in the core, so any band edge, level or trapping that they would bring is left out. Unless it is said below, a deep level stays put while those edges move, so its depth changes by that edge's shift.", "The defect's levels aren't settled, since at a charge of −2 and −3 a run didn't finish or didn't settle.", "The study goes on without counting those runs of the defect, so none of the numbers below is settled. That leaves no calculated state at a charge of −2 and −3, though one there may be stable. It may lie far lower, so any formation energy below may be far too high, and any charge beyond those that were calculated is a guess. As the Fermi level rises through the gap, the defect's charge goes from +2 to +1, then 0, then −1. (+2/+1) lies 3.22 eV above the valence-band top and 2.37 eV below the conduction-band bottom. (+1/0) lies 4.73 eV above the valence-band top and 0.86 eV below the conduction-band bottom. (0/−1) lies 5.36 eV above the valence-band top and 0.23 eV below the conduction-band bottom.", "At a charge of +2, with one unpaired electron and 96% of the atoms' spin on one Ce, it has 6 Br at 2.89 to 3.00 Å, where Na had 6 Br at 2.88 to 3.08 Å. At a charge of +1, with two unpaired electrons and 86% of the atoms' spin on one Ce, it has 6 Br at 3.00 to 3.04 Å and 1 Sm at 3.63 Å, where Na had 6 Br at 2.88 to 3.08 Å and 1 Sm at 3.80 Å. At a charge of 0, with three unpaired electrons and 73% of the atoms' spin on one Ce, it has 6 Br at 3.00 to 3.09 Å and 1 Sm at 3.52 Å, where Na had 6 Br at 2.88 to 3.08 Å. At a charge of −1, with four unpaired electrons and 60% of the atoms' spin on one Ce, it has 6 Br at 3.05 Å and 1 Sm at 3.26 Å, where Na had 6 Br at 2.88 to 3.08 Å, and lies 0.5 Å off the site.", "Formation energy, not settled: −1.13 eV with the Fermi level in mid-gap (−6.72 eV at the valence-band top and 1.00 eV at the conduction-band bottom), under the conditions of growth that favour the defect most, with chemical potentials, counted from the elements at 0 K, of −0.72 eV for Ce and −0.92 eV for Na, in equilibrium with solid NaBr from the Materials Project, solid SmBr₃ from the Materials Project, solid Ce₂Br₅ from the Materials Project and solid Sm₂Br₅ (structure by analogy). Where the energy is below zero, the defect would form until it had moved the Fermi level. The competing phases have Sm only as trivalent, so a real phase with another valence could raise the defect's least cost. These energies put the crystal 38 meV per atom above its competing phases of other formulas, so it is taken as level with them, which narrows the chemical potentials' range or fixes them.", "At a charge of +1 the defect can capture a hole from the valence-band top, which frees 3.22 eV. Its luminescence isn't settled, since its levels aren't, so these numbers are only for information. The atoms then move, by 6.0 amu^½ Å in mass-weighted distance, and give 0.88 eV to phonons, so the emission peaks at 2.34 eV. Of that relaxation, 0.31 eV is the correction for the cell's size, mostly for the ions' polarisation beyond it. The motion and its forces are only those within the cell. By the forces that set off that motion, the phonons' mean energy is 17 meV, and so the Huang–Rhys factor is 52. That makes the band 0.29 eV wide at half its height in the cold, and 0.51 eV at 300 K. The two states' parabolas cross 1.5 eV up, which is the classical barrier to capture without light. Any error in HSE06's gap passes into these energies.", "Where Ce has a partly filled d or f shell, its levels are less sure, since r²SCAN misplaces such a shell. The spin isn't settled, since with one unpaired electron the charge of 0 lies only about 0.01 eV higher than with three; and with two unpaired electrons the charge of −1 lies only about 0.06 eV higher than with four. Spin–orbit coupling is left out, though it is strong in the f shell of Ce.", "The remaining notes are on the crystal's structure and ground state.", "Another structure of this formula, one built by analogy with a form of Na₃GdBr₆, in space group R3, lies 13 meV per atom below the crystal."]}, "run_times": {"this_property": ["Our DFT code, r²SCAN single point, 2 runs (10 atoms): 8 s (50 k-points) and 13 s (5×5×5 k-mesh) on 4 vCPUs (Intel Xeon).", "Our DFT code, r²SCAN single point with band energies, 4 runs (10 atoms): from 11 s (50 k-points, bands at 19 k-points) to 15 s (50 k-points, bands at 47 k-points) on 4 vCPUs (Intel Xeon), summing to 52 s.", "Our DFT code, HSE06 single point with band energies (10 atoms, 16 k-points, bands at 4 k-points): 45 s on 16 vCPUs (Intel Xeon).", "Our DFT code, r²SCAN DFPT Γ-point phonons, permittivity and Born charges with their ground state (10 atoms, 50 k-points, 72-point k-mesh for the field's response in a reduced basis, 256-point k-mesh for the sum of the electric susceptibility): 3.4 min on 16 vCPUs (Intel Xeon).", "pydefect, finite-size charge corrections, 38 runs: 1 to 3 s each on 4 vCPUs, summing to 87 s.", "Its runs, timed or not, include those on the perfect crystal, and any on an element, but not those behind its hull of competing phases."]}}